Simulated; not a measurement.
{"formula": "Ba2RhIrGa6", "space_group": "C2/m", "property": "optical response and colour of a metal", "method": {"name": "r²SCAN", "program": "dft", "known_error": "In our tests on 21 metals, its reflectance near 633 nm missed the measured one by 4 percentage points in the median, but by 19 to 28 in copper, TiN and AuAl₂, and in an earlier test by 38 in VN."}, "notes": ["The spectrum is that of independent particles, without local fields or spin–orbit coupling. The free electrons' damping isn't calculated, but taken as 0.1 eV. The transitions between bands are smeared by 0.1 eV, and their lifetimes, which would smooth peaks and dips, are left out.", "A reflectance is a flat surface's at normal incidence, and the colour is that of its mirror reflection in daylight. They and ε are means over polarisations. The film is free-standing and has that mean ε, and the sunlight is AM1.5G. The sphere is far smaller than the wavelength, and a value for a range is a mean over photon energy.", "The lowest plasmon is taken as the first energy at which ε₁ rises through zero with an ε₂ under 2, or under 5 if that zero is sharp. The strongest peak of energy loss can lie far higher. Over 8 eV ε₁ often grazes zero, so the plasmon can be many eV wide, and another zero could have counted. Its energy hasn't been tested against measurement."], "structure": {"cell": {"a": 12.12, "b": 6.282, "c": 7.273, "beta": 126.91}, "sites": [["Ba", "4i", 0.2509, 0, 0.8456], ["Rh", "2a", 0, 0, 0], ["Ir", "2d", 0, 0.5, 0.5], ["Ga", "4i", 0.2494, 0, 0.3308], ["Ga", "8j", 0.053, 0.2472, 0.3034]], "relaxed_in": "r²SCAN", "starting_structure": "a calculated one from the Alexandria database"}, "values": {"unscreened_plasma_energy_of_free_electrons_eV": 1.91, "least_unscreened_plasma_energy_over_polarisations_eV": 1.82, "polarisation_of_plasmon_and_onset": "in the direction in which the crystal conducts best", "lowest_plasmon_eV": 12.32, "interband_onset_eV": null, "reflectance_percent": {"450 nm": 54, "550 nm": 54, "633 nm": 53, "650 nm": 52}, "permittivity_at_633_nm": {"ε1": 9.7, "ε2": 25}, "interband_ε2": {"0.5 eV": 22, "0.75 eV": 22, "1 eV": 26, "1.25 eV": 23, "1.5 eV": 24, "2 eV": 25, "3 eV": 14, "5 eV": 6.4}, "colour_CIELAB": {"L*": 78, "a*": -1, "b*": 0, "C*": 1}, "sunlight_absorbed_by_an_opaque_piece_percent": 48, "daylight_through_a_10_nm_film_percent": 19, "width_of_hyperbolic_range_eV": 0.0, "absorption_of_a_small_sphere_in_water_um2_per_um3": {"400 to 700 nm": 13, "700 to 1350 nm": 3.9}, "mean_interband_ε2_from_800_to_2500_nm": 23}, "ground_state": {"method": "r²SCAN", "program": "dft", "energy_above_hull_meV_per_atom": 15, "magnetic_order": "none"}, "notes_on_the_results": {"notes": ["The free electrons' plasma energy is 1.91 eV (2.0 at 23° from c, 1.9 at 13° from a and 1.8 along b). The plasmon is given for light polarised in the direction in which the crystal conducts best. That polarisation's ε₁ first rises through zero at 0.32 eV, but with an ε₂ of 42 that is too damped to count as a plasmon. The lowest zero that is sharp, or has little loss, is the plasmon at 12.32 eV.", "Up to 8 eV, the mean ε₂ of the transitions between bands has a local peak of 26 at 1.0 eV. For light polarised in the direction in which the crystal conducts best, the ε₂ of the transitions between bands is already over 1 at 0.3 eV, the lowest energy that is looked at, so no onset is given. A clear window, in which it stays under 1 just above the plasmon, is looked for only where the plasmon lies under 5 eV.", "At 633 nm, depending on the polarisation, the reflectance runs from 48 to 55%, a contrast of 7 points.", "The absorption of a small sphere of it in water has no strong, clear peak between 0.5 and 5 eV, but rises to 78 μm² per μm³ by 5 eV. The sphere's plasmon needs ε₁ near −3.5 and a small ε₂.", "From 2.09 eV to 4.06 eV, ε₁ is negative for one polarisation and positive for another, and that is the widest of several such stretches. But to count as hyperbolic it has to be larger in size than ε₂ in both, and no such range is 0.05 eV wide. Within that stretch it comes nearest at 3.44 eV, where ε is −5.2 + 9.3i nearly perpendicular to the bc plane and 3.3 + 12i along b."]}, "run_times": {"this_property": ["r²SCAN single point with independent-particle optics (10 atoms, 288 k-points, 144-point k-mesh for the optics, 150 bands, k·p interpolation between the k-points): 33 s on 16 vCPUs (AMD EPYC)."]}}